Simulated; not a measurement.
{"formula": "C22H14Cl2O", "space_group": "Pc", "property": "spin–orbit splittings at the band edges", "method": {"name": "r²SCAN with spin–orbit coupling", "program": "dft", "known_error": "In our tests on 11 semiconductors with no atom heavier than tellurium, r²SCAN's split-off energies were typically 5% under the measured ones (in Carrier and Wei, arXiv:cond-mat/0403409), while its gaps are usually too narrow, and its spin splittings have had only one test against measurement (Sakano et al., arXiv:1205.3005)."}, "notes": ["The bands, and so the gap, were made self-consistent with spin–orbit coupling, with no atom moved.", "Coordinates of k are in the reciprocal axes of the conventional cell.", "The remaining notes are on the crystal's structure and ground state.", "In a crystal of molecules, the gap in r²SCAN+rVV10 was typically 35 to 45% narrower than by G₀W₀ in our tests."], "caution": "The crystal's structure or ground state is in some doubt; see the notes after the results.", "values": {"r²SCAN_gap_without_the_coupling_eV": 2.02, "r²SCAN_gap_with_the_coupling_eV": 2.02, "valence_top_at": "near k = (0.5, 0, −0.17)", "conduction_bottom_at": "near k = (0, 0.5, 0.25)", "valence_spin_splitting_meV": 0, "valence_spin_splitting_coefficient_α_eV_Å": "under 0.05", "conduction_spin_splitting_meV": 0, "conduction_spin_splitting_coefficient_α_eV_Å": "under 0.05"}, "structure": {"cell": {"a": 4.356, "b": 19.764, "c": 9.557, "beta": 95.37}, "sites": [["C", "2a", 0, 0.0376, 0], ["C", "2a", 0.1002, 0.1564, 0.0362], ["C", "2a", 0.1057, 0.2396, 0.6085], ["C", "2a", 0.1317, 0.2915, 0.5081], ["C", "2a", 0.1719, 0.3471, 0.1606], ["C", "2a", 0.1347, 0.0409, 0.8737], ["C", "2a", 0.2277, 0.1608, 0.9073], ["C", "2a", 0.2478, 0.1017, 0.8275], ["C", "2a", 0.3049, 0.2565, 0.7367], ["C", "2a", 0.3476, 0.3422, 0.5689], ["C", "2a", 0.3457, 0.2257, 0.8636], ["C", "2a", 0.4564, 0.4024, 0.5162], ["C", "2a", 0.452, 0.321, 0.7061], ["C", "2a", 0.667, 0.4411, 0.6002], ["C", "2a", 0.6668, 0.3585, 0.7896], ["C", "2a", 0.7692, 0.4184, 0.7342], ["C", "2a", 0.7452, 0.1833, 0.4462], ["C", "2a", 0.7738, 0.2327, 0.3449], ["C", "2a", 0.9041, 0.186, 0.5787], ["C", "2a", 0.9634, 0.2884, 0.3764], ["C", "2a", 0.9694, 0.3452, 0.2749], ["C", "2a", 0.983, 0.0957, 0.0812], ["H", "2a", 0.0854, 0.2016, 0.0998], ["H", "2a", 0.2438, 0.3954, 0.1201], ["H", "2a", 0.1518, -0.0042, 0.8103], ["H", "2a", 0.3237, 0.3046, 0.1474], ["H", "2a", 0.3828, 0.4196, 0.4108], ["H", "2a", 0.3562, 0.1037, 0.7299], ["H", "2a", 0.4824, 0.2535, 0.9459], ["H", "2a", 0.6454, 0.2282, 0.2427], ["H", "2a", 0.7546, 0.4881, 0.5615], ["H", "2a", 0.7516, 0.3429, 0.8947], ["H", "2a", 0.8768, 0.0939, 0.1793], ["H", "2a", 0.8717, 0.1467, 0.6544], ["H", "2a", 0.8982, 0.394, 0.3142], ["H", "2a", 0.9082, 0.0099, 0.5345], ["O", "2a", 0.8496, 0.3322, 0.1328], ["Cl", "2a", 0.5046, 0.1145, 0.4054], ["Cl", "2a", 1.036, 0.4673, 0.8366]], "relaxed_in": "r²SCAN+rVV10", "starting_structure": "a measured one from the Crystallography Open Database"}, "ground_state": {"method": "r²SCAN+rVV10", "program": "dft", "energy_above_hull_meV_per_atom": 233, "magnetic_order": "none"}, "notes_on_the_results": {"notes": ["Without the coupling, neither edge is a threefold level that lies clear of the other bands, so no split-off energy is given.", "Spins at the valence edge: the band's two branches lie within 1 meV of each other. Near the zone-boundary point k = (0.5, 0, 0) they have no splitting that is linear in k, or one with a coefficient under 0.05 eV Å.", "Spins at the conduction edge: the band's two branches lie within 1 meV of each other. Near the zone-boundary point k = (0, 0.5, 0) they have no splitting that is linear in k, or one with a coefficient under 0.05 eV Å.", "The remaining notes are on the crystal's structure and ground state.", "The crystal's relaxation moved far from the starting structure.", "Its volume ends 5% smaller than in the measured structure from which it began. The calculation leaves out thermal and zero-point expansion."]}, "run_times": {"this_property": ["r²SCAN single point, 2 runs (78 atoms): 12 s (12 k-points) and 20 s (48 k-points) on 16 vCPUs.", "r²SCAN single point with band energies, 2 runs (78 atoms, 12 k-points): 20 s (bands at 44 k-points) and 69 s (bands at 38 k-points) on 16 vCPUs.", "r²SCAN+SOC single point with band energies (78 atoms, 12 k-points, with a search for the band edges over many further k-points): 2.1 min on 16 vCPUs (AMD EPYC).", "Together these used 66 vCPU-minutes."]}}